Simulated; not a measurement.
{"formula": "LaCoIr2Ga4", "space_group": "R-3m", "property": "Mössbauer parameters", "of": {"nucleus": "193Ir"}, "method": {"name": "r²SCAN", "program": "dft", "known_error": "These runs use the DFT code's usual PAW data, as the ground state did."}, "notes": ["The hyperfine field rests on the calculated magnetic order, leaves out its orbital and dipolar parts, which can be as large, and isn't given as a value. It has hardly been tested at this nucleus, and may be several times off.", "Spin–orbit coupling is left out, which can move the gradients at and beside Ir. In our tests it moved some heavy elements' by next to nothing, and Bi's in Bi₂Se₃ by over half.", "The gradients are those of the magnetic state, whose order, uneven filling of the orbitals or slight distortion can give a site a gradient or an asymmetry that the structure's symmetry forbids.", "The remaining notes are on the crystal's structure and ground state.", "r²SCAN puts the magnetic metals Cr, Fe and Co too low in energy beside many of their compounds, so one that has been made can seem unstable, most of all where that element is among its competing phases.", "r²SCAN can give a metal moments that are too large, or that the real one lacks, and can choose the wrong order."], "caution": "Some of these results are doubtful; see the notes after them.", "values": {"sites": {"Ir": {"isomer_shift_mm_per_s": 0.05, "quadrupole_splitting_mm_per_s": -0.14, "contact_hyperfine_field_T": null}}}, "structure": {"cell": {"a": 4.208, "c": 26.586}, "sites": [["La", "3a", 0, 0, 0], ["Co", "3b", 0, 0, 0.5], ["Ir", "6c", 0, 0, 0.2306], ["Ga", "6c", 0, 0, 0.1341], ["Ga", "6c", 0, 0, 0.4067]], "relaxed_in": "r²SCAN", "starting_structure": "a calculated one from the Alexandria database"}, "ground_state": {"method": "r²SCAN", "program": "dft", "energy_above_hull_meV_per_atom": 89, "magnetic_order": "antiferromagnetic"}, "notes_on_the_results": {"notes": ["The parameters are for atoms at rest. Velocities are for the γ ray of 73 keV. The splitting has the sign of eQVzz, for the ground level's tabulated quadrupole moment Q of +751 mb (Stone, IAEA, INDC(NDS)-0833, 2021).", "At Ir, a coarser mesh of k-points changes the quadrupole splitting by 0.04 mm/s.", "So its gradient, in 10²¹ V/m², isn't given as a value: Vzz = −0.94 at 17° to its shortest bond (to Ga) and η = 0.12.", "At Ir the calculation gives a contact hyperfine field of size 3.5 T.", "By Löwdin's projections in the DFT code, Ir's d orbitals hold 8.14 electrons, and dxy + dx²−y² − (dxz + dyz)/2 − dz² is +0.01, with z along the axis of Vzz. These counts move charge from anions to cations, so they compare only between sites with like neighbours, and to about 0.03 electron. A positive imbalance makes Vzz more positive, but uneven p orbitals, which aren't counted, often outweigh it.", "The isomer shift is against Ir metal, from the density at the nucleus by a straight line that is fitted to the measured shifts of 7 sites. So few sites make the known error itself unsure, and five of them are complex ions, which we calculated in salts of our own choice.", "The remaining notes are on the crystal's structure and ground state.", "A non-collinear magnetic order, of which none was calculated, is likely to be lower."]}, "run_times": {"this_property": ["r²SCAN single point with electric field gradients (32 atoms, 192 k-points, spin-polarised): 2.8 min on 16 vCPUs (Intel Xeon).", "r²SCAN single point with electric field gradients on a coarser k-mesh as a check (32 atoms, 96 k-points, spin-polarised): 94 s on 16 vCPUs (Intel Xeon).", "r²SCAN single point (32 atoms, 200 k-points, spin-polarised): 2.8 min on 16 vCPUs (AMD EPYC).", "Together these used 1.9 vCPU-hours."]}}